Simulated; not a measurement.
{"formula": "InTe", "space_group": "I4/mcm", "property": "orbital make-up of the electronic states", "method": {"name": "r²SCAN+rVV10, with Löwdin's projections of the states", "program": "our DFT code", "known_error": "In our tests on 61 crystals, our DFT code and VASP agreed within 0.05 eV on a centre and 1 point on a share nine times in ten, but another choice of orbitals often changes a share by 10 to 60% of itself, and typically moves a centre by 0.1 eV, or by 0.3 for an early metal's d and 0.7 for a metal's p."}, "notes": ["Our DFT code projects the states on free atoms' orbitals, made orthogonal by Löwdin's method, and our own script averages over energy, so counts and shares are approximate.", "A shell's centre is the mean energy of the middle 80% of its filled states, over all its element's atoms, and its marks are the means around their 10% and 90% points. Its count includes its share of the bonds, so a formally empty shell has one too.", "Energies are from the Fermi level, and states are counted down to −17 eV. A shell may have gaps between its marks, so its centre is a mean and needn't be a level. Weight in a distant band can pull a mark far out, and the centre too.", "Densities of states are of both spins, and are converged to about 5%, except beside narrow peaks and in dips. Those at the Fermi level are averaged over about 0.1 eV, so beside a steep edge they take in its tail.", "The rest of the states lies in shells that aren't named, such as most elements' outer s, or in no orbital, as between the atoms.", "These states are calculated without spin–orbit coupling, which would split In 5p and Te 5p.", "The remaining notes are on the crystal's structure and ground state.", "A real form can lie above another if it is made at high pressure or temperature. DFT can also misrank two forms, as r²SCAN puts rutile above anatase, and hcp Co above bcc."], "caution": "The crystal's structure or ground state is in some doubt; see the notes after the results.", "structure": {"cell": {"a": 8.464, "c": 7.158}, "sites": [["In", "4a", 0, 0, 0.25], ["In", "4b", 0, 0.5, 0.25], ["Te", "8h", 0.1827, 0.6827, 0]], "relaxed_in": "r²SCAN+rVV10", "starting_structure": "a calculated one from the Materials Project"}, "values": {"filled_shells": {"In 5s": {"electrons_per_atom": 1.5, "centre_eV": -4.89, "lower_mark_eV": -8.4, "upper_mark_eV": -1.6}, "In 5p": {"electrons_per_atom": 1.4, "centre_eV": null, "lower_mark_eV": null, "upper_mark_eV": -2.1}, "Te 5s": {"electrons_per_atom": 1.7, "centre_eV": -11.51, "lower_mark_eV": -12.5, "upper_mark_eV": -7.5}, "Te 5p": {"electrons_per_atom": 4.3, "centre_eV": -3.05, "lower_mark_eV": -6.0, "upper_mark_eV": -1.5}}, "states_at_the_fermi_level_per_eV_per_atom": 0.024, "mean_states_per_eV_per_atom_in_ranges_from_the_fermi_level": {"−1.5 to 0 eV": 0.19, "−0.3 to 0 eV": 0.019, "0 to 0.3 eV": 0.08, "0 to 1.5 eV": 0.32}, "shares_at_the_fermi_level_percent": {"In 5s": 33, "Te 5p": 30, "In 5p": 29, "Te 5s": 6, "the rest": 3}, "states_at_the_fermi_level_per_eV_per_atom_of_its_element": {"In 5s": 0.016, "In 5p": 0.014, "Te 5s": 0.003, "Te 5p": 0.014}}, "ground_state": {"method": "r²SCAN+rVV10", "program": "our DFT code", "energy_above_hull_meV_per_atom": 67, "magnetic_order": "none"}, "notes_on_the_results": {"notes": ["Part of In 5p lies far down, among the s bands, which pull its lower mark down to −11.8 eV, and can pull its centre too, which comes out at −5.13 eV, so neither is given as a value.", "Within 1.5 eV of the Fermi level the density of states, per eV and atom and averaged over about 0.1 eV, is highest (0.60) at the lower end of that range. Within 1.5 eV of the Fermi level it is lowest (0.014) at −0.05 eV.", "The remaining notes are on the crystal's structure and ground state.", "The crystal lies 67 meV per atom above another structure of this formula, one built by analogy with a form of InSe, in space group R3m.", "The ground state's bands, in r²SCAN+rVV10, touch or overlap only slightly, and that functional can close a real gap."]}, "run_times": {"this_property": ["Our DFT code, r²SCAN+rVV10 single point with density of states (8 atoms, 7×7×7 k-mesh, 12×12×12 k-mesh for the density of states): 22 s on 16 vCPUs (Intel Xeon)."]}}